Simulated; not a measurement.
{"stack_from_the_bottom_up": "Ir2Si-terminated IrSi(101) | about 7.5 F atoms per nm² | Ir2Si-terminated IrSi(101)", "subject": "The electrical resistance and the adhesion of a join that holds foreign atoms, such as an etch, a precursor or the air leaves, as at the floor of a via in a chip's wiring.", "series": ["Conductors on both sides of about 7.5 F atoms per nm² (what changes is the conductor)", "About 7.5 foreign atoms per nm² between two crystals of Ir2Si-terminated IrSi(101) (what changes is their element)"], "method": {"structure": "Plane-wave PAW r²SCAN in our DFT code, at 0 K, with a smooth cutoff centred on 570 eV and no spin–orbit coupling. The slab has 150 atoms and 82 Å², with vacuum beyond it and a dipole correction. Its crystals share one plane lattice, at which each bulk was relaxed along the normal. Each lead's outer planes keep that bulk's spacing, and the upper ones move as one block. The rest was relaxed with 10 k-points in the plane and 0.2 eV of Gaussian smearing, without spin.", "search": "The learned potentials PET-MAD-XS and PET-MAD proposed forms, in 2,565 relaxations and short anneals. Those varied each crystal's translation and twin, the foreign atoms' places, those of a compound's unlike atoms, and the number of each lead's atoms at its face (by whole formula units), which come from or go to its bulk. The first, independent searches ended 0.00, 0.11, 0.14 and 0.34 J/m² over PET-MAD's lowest, and others went on from their forms, so a lower one may well exist. r²SCAN relaxed 13 forms, and the lowest that kept both leads' crystals whole is given. The faces, their orientation and the repeat were chosen, and the foreign atoms were kept at the join and from forming a gas's molecules, so their loss wasn't tried.", "resistance": "Landauer transmission at zero bias between two semi-infinite perfect crystals, from plane-wave PAW DFT in our DFT code, in r²SCAN, PBEsol, LAK (the meta-GGA of Lebeda, Aschebrock and Kümmel) and PBEsol+SOC (with spin–orbit coupling), all on one structure. The junction's potential comes from a slab of 258 atoms, with about 15 Å or more of each crystal, k-points that span 38 Å or more, a Gaussian smearing of 0.1 eV and no search for lower electronic states. Each crystal's potential comes from a bulk run of its own. The plane waves fade out smoothly around 570 eV in r²SCAN, 510 eV in PBEsol, 570 eV in LAK and 510 eV in PBEsol+SOC. The conductance per area, G, is averaged over the electrons' energies at 300 K, with the atoms at rest, and is summed over 62 inequivalent k-points in r²SCAN, on a fixed mesh of 12×10. With G₁ and G₂ the perfect crystals' ballistic conductances, the specific resistance is 1/G − (1/G₁ + 1/G₂)/2, a formula that takes the arriving electrons' directions to be randomised. 1 fΩ m² is 10⁻¹⁵ Ω m².", "adhesion": "The work of separation is the least that was found for a cut at the join, with the foreign atoms free to take any place on either face, so a fast crack may need more. The leads' atoms only relax after each such move, though that can rebuild a face. None comes from or goes to the bulk on parting, so the faces keep any vacancies of the join. The potentials relaxed 1,230 partings, and r²SCAN their best 6. Those came from two independent searches, whose works differed by 0.04 J/m² (1.7%). They tried other places for the foreign atoms only in cuts that ran among them or within about a plane of the nearest, though then from any depth, and only relaxed the other cuts. Each half keeps the stack's plane lattice, and was shaken and relaxed by r²SCAN, with no other search for reconstructions. The energies are single points with 20 k-points and 0.15 eV of smearing, extrapolated to none, each with a search for lower electronic states, which tries other magnetic orders in r²SCAN only. PBEsol and RPBE use r²SCAN's structures, scaled evenly to their own mean volume of the two leads."}, "checks_and_errors": {"resistance": "This method missed its lab check. On sharp joins of 27 pairs of elemental metals, the main method differed from the resistances measured in cold, mostly sputtered multilayers by a factor of 1.8 on average, with 16 too high, and several off by over threefold. A magnet counted by a quarter of the sum of its two spins' resistances. Without the 4 pairs that mix most in those samples the mean factor was 1.6. Where two pairs' measurements differ by over 75%, it ordered them rightly 83% of the time. Through a layer of h-BN it was many orders of magnitude under the one measurement, whose transferred sheet may not have been in clean contact. We found no usable measurement for a conducting liner, a residue or a compound's join. As a second code, SIESTA with TBtrans repeated 88 of our smaller junctions in PBEsol, on the same structures and by the same formula. Of those, 53 had a liner or residue, and 81 were drawn at random. It gave no result on 2 more. It hadn't finished 2 more. Our DFT code's whole resistance differed from SIESTA's by a median 1.9%, and by at most 17%.", "adhesion": "Works of adhesion missed our lab check, on 12 similar pairs, nearly all with Cu. Clean cells at 0 K differed from the measurements, most of which were made hot, by 99% of their size on average (10 too high).", "our_tests_of_these_stacks": "In 12 stacks, longer leads with refined k-points moved the resistance by under 4%, but by 9% through graphene. In eight, denser k-points moved the work by under 1%. The structure is far less sure. Nearly tied forms have differed twofold in resistance. In ten such joins a repeat of 1.6 to 2 times the area, with nearly the same amount, changed the resistance by a median 11% and by up to 33%. It changed the work by a median 11% and by up to 43%, except that the weakest join's doubled. Those changes include any misses of the searches. In 12 drawn at random, a search of twice the effort from another seed ended over 0.01 J/m² lower twice and higher twice, by up to 0.09 J/m² (about 4% of a typical work). ", "limits": "A join with foreign atoms is in the lowest form that was found with the conductors' faces free to rearrange, and not as a process would leave it. Leads of one conductor are aligned or twinned, so their clean join has no ordinary grain boundary and little or no resistance, whereas two conductors' has its own. The repeat is too small for wide islands. Semilocal functionals can make an oxide or a halide conduct too well."}, "layers_in_r²SCAN": {"lower IrSi": {"crystal": "MnP type", "axes_of_its_indices_A": [5.5, 3.3, 6.3], "surface_cells": 3, "principal_strains_in_the_plane_percent": [0.0, 0.0], "strain_along_the_normal_percent": 0.0}, "F": {"atoms": {"F": 6}, "atoms_per_nm2": 7.3, "range_of_their_heights_A": 3.15}, "upper IrSi": {"crystal": "MnP type", "axes_of_its_indices_A": [5.5, 3.3, 6.3], "surface_cells": 3, "principal_strains_in_the_plane_percent": [0.0, 0.0], "strain_along_the_normal_percent": 0.0, "least_angle_between_its_closest_rows_and_those_of_the_crystal_below_deg": 0, "orientation": "the lower lead's, turned by 180° about the normal"}, "the_conductor's_atoms_at_the_join_beyond_two_perfect_faces": 0}, "resistance": {"by_method": {"r²SCAN": {"specific_resistance_fOhm_m2": 9.14, "conductance_per_fOhm_m2": 0.07569, "perfect_crystal's_ballistic_conductance_per_fOhm_m2": 0.246, "percent_of_channels_reflected": 69.2, "change_in_the_resistance_on_every_other_k_point_percent": -4.2}, "PBEsol": {"specific_resistance_fOhm_m2": 8.79, "conductance_per_fOhm_m2": 0.07888, "perfect_crystal's_ballistic_conductance_per_fOhm_m2": 0.257, "percent_of_channels_reflected": 69.4, "program's_estimate_of_the_k_sum's_error_in_the_conductance_percent": 1.0}, "LAK": {"specific_resistance_fOhm_m2": 9.66, "conductance_per_fOhm_m2": 0.07193, "perfect_crystal's_ballistic_conductance_per_fOhm_m2": 0.236, "percent_of_channels_reflected": 69.5, "program's_estimate_of_the_k_sum's_error_in_the_conductance_percent": 1.0}, "PBEsol+SOC": {"specific_resistance_fOhm_m2": 8.7, "conductance_per_fOhm_m2": 0.07868, "perfect_crystal's_ballistic_conductance_per_fOhm_m2": 0.249, "percent_of_channels_reflected": 68.4, "program's_estimate_of_the_k_sum's_error_in_the_conductance_percent": 0.9}}, "range_across_methods_as_percent_of_their_mean": 10.6, "what_it_adds_to_a_via_of_10_by_10_nm_in_r²SCAN_ohm": 91.4}, "adhesion": {"the weakest cut": {"work_of_separation_J_m2": {"r²SCAN": 2.07, "PBEsol": 2.18, "RPBE": 1.34}, "F_atoms_on_each_half": {"lower": 2, "upper": 4}, "outer_layers_of_each_relaxed_half_ending_at_its_face": {"lower": "11 Ir + 10 Si (over 2.7 Å) / 2 F + 1 Si", "upper": "7 Ir + 7 Si (over 2.6 Å) / 4 F"}, "work_functions_of_the_parted_faces_in_r²SCAN_eV": {"lower half": 4.99, "upper half": 6.16}}}, "other_low_forms": [{"r²SCAN_energy_over_the_given_form_J_m2": 0.004, "r²SCAN_specific_resistance_fOhm_m2": 13.5, "doubts": ["Some of these results are doubtful; see the notes after them."], "notes_on_the_results": {"doubts": ["In r²SCAN: a crystal's potential in the slab strays from its bulk's by over 0.15 eV somewhere, so the slab may be too short."]}}, {"r²SCAN_energy_over_the_given_form_J_m2": 0.01, "r²SCAN_specific_resistance_fOhm_m2": 8.88, "doubts": ["Some of these results are doubtful; see the notes after them."], "notes_on_the_results": {"doubts": ["In r²SCAN: a crystal's potential in the slab strays from its bulk's by over 0.15 eV somewhere, so the slab may be too short."]}}], "with_copper_for_comparison": {"Cu(111) | about 7.5 F atoms per nm² | Cu(111)": {"specific_resistance_fOhm_m2": {"r²SCAN": 1.11, "PBEsol": 1.05, "LAK": 1.14}, "work_of_separation_J_m2": {"r²SCAN": 1.47, "PBEsol": 1.47, "RPBE": 0.62}, "notes": ["On parting, 1 Cu of the leads moved by over 1 Å (up to 2.7), and the work includes whatever that rebuilding gains."]}}, "bonds_and_charges_in_r²SCAN": {"F": {"its_atoms": {"F": {"atoms": 6, "mean_bader_charge_e": -0.88, "mean_hirshfeld_moment_muB": 0.0}}, "their_neighbours": {"F-F": {"shortest_A": 2.36}, "F-Si": {"shortest_A": 1.6, "within_2.02_A": {"for_each_atom": 1.0, "mean_A": 1.62}}, "F-Ir": {"shortest_A": 2.48}}, "the_leads'_atoms_within_its_range_of_heights": {"Ir": {"atoms": 7, "mean_bader_charge_e": -1.22, "mean_hirshfeld_moment_muB": 0.0}, "Si": {"atoms": 4, "mean_bader_charge_e": 1.76, "mean_hirshfeld_moment_muB": 0.0}}, "the_leads'_atoms_that_it_touches_beyond_that_range": {"Si": {"atoms": 4, "mean_bader_charge_e": 2.01, "mean_hirshfeld_moment_muB": 0.0}}}, "the leads' deeper relaxed planes": {"lower IrSi": {"Si": {"atoms": 11, "mean_bader_charge_e": 1.29, "mean_hirshfeld_moment_muB": 0.0}, "Ir": {"atoms": 12, "mean_bader_charge_e": -1.33, "mean_hirshfeld_moment_muB": 0.0}}, "upper IrSi": {"Si": {"atoms": 12, "mean_bader_charge_e": 1.33, "mean_hirshfeld_moment_muB": 0.0}, "Ir": {"atoms": 12, "mean_bader_charge_e": -1.34, "mean_hirshfeld_moment_muB": 0.0}}}, "net_bader_charge_e_per_nm2": {"F": -6.5}}, "notes": ["From the bottom up, the repeat's layers of atoms around the F are 6 Ir + 6 Si (over 0.8 Å) / 6 Ir + 6 Si (over 1.0 Å) / 4 F + 4 Ir + 4 Si (over 1.4 Å) / 3 Ir + 3 Si / 5 Ir + 5 Si + 2 F (over 1.6 Å) / 6 Ir + 6 Si (over 0.8 Å), with 2.2, 2.1, 1.6, 1.7 and 2.1 Å between their mean heights. The plane there that the fewest bonds between the leads' atoms cross has 47% as many as in the lower crystal, counting a bond as fading from 2.48 to 2.76 Å.", "On parting, 5 Ir + 4 Si of the leads moved by over 1 Å (up to 1.9), and the work includes whatever that rebuilding gains.", "In r²SCAN, PBEsol, LAK and PBEsol+SOC: a crystal's potential in the slab strays from its bulk's by over 0.15 eV somewhere, so the slab may be too short."], "structure": {"about": "The relaxed slab. Its first 36 atoms and its next 36 are perfect crystal, which the lower and the upper lead continue.", "cell_A": [[8.978, 0.0, 0.0], [-3.537, 9.0969, 0.0], [0.0, 0.0, 39.0]], "atoms_A": [["Si", 4.216, 8.62, 11.39], ["Si", 6.574, 2.556, 11.39], ["Si", 5.395, 5.588, 11.39], ["Si", 0.869, 7.319, 10.866], ["Si", 3.227, 1.255, 10.866], ["Si", 2.048, 4.287, 10.866], ["Ir", 3.098, 6.441, 10.664], ["Ir", 5.456, 0.376, 10.664], ["Ir", 4.277, 3.408, 10.664], ["Ir", -1.4, 6.437, 10.652], ["Ir", 0.958, 0.372, 10.652], ["Ir", -0.221, 3.405, 10.652], ["Ir", 0.996, 5.623, 8.959], ["Ir", -0.183, 8.656, 8.959], ["Ir", 2.175, 2.591, 8.959], ["Ir", 5.476, 5.62, 8.947], ["Ir", 4.297, 8.652, 8.947], ["Ir", 6.655, 2.587, 8.947], ["Si", -1.274, 4.741, 8.745], ["Si", -2.452, 7.773, 8.745], ["Si", -0.095, 1.709, 8.745], ["Si", 4.358, 3.44, 8.221], ["Si", 3.179, 6.472, 8.221], ["Si", 5.537, 0.408, 8.221], ["Si", 0.795, 7.29, 7.238], ["Si", 3.153, 1.226, 7.238], ["Si", 1.974, 4.258, 7.238], ["Si", 6.427, 5.989, 6.714], ["Si", 5.248, 9.022, 6.714], ["Si", 7.606, 2.957, 6.714], ["Ir", -0.323, 5.111, 6.511], ["Ir", -1.502, 8.143, 6.511], ["Ir", 0.856, 2.078, 6.511], ["Ir", 4.157, 5.107, 6.5], ["Ir", 2.978, 8.139, 6.5], ["Ir", 5.336, 2.075, 6.5], ["Si", 2.08, 2.629, 26.129], ["Si", -0.278, 8.694, 26.129], ["Si", 0.901, 5.662, 26.129], ["Si", 7.712, 1.328, 26.654], ["Si", 5.354, 7.393, 26.654], ["Si", 6.533, 4.361, 26.654], ["Ir", 0.963, 0.449, 26.856], ["Ir", -1.395, 6.514, 26.856], ["Ir", -0.216, 3.482, 26.856], ["Ir", 5.442, 0.446, 26.867], ["Ir", 3.084, 6.51, 26.867], ["Ir", 4.263, 3.478, 26.867], ["Ir", 4.302, 8.729, 28.561], ["Ir", 5.481, 5.697, 28.561], ["Ir", 6.66, 2.664, 28.561], ["Ir", -0.197, 8.725, 28.572], ["Ir", 0.982, 5.693, 28.572], ["Ir", 2.161, 2.661, 28.572], ["Si", 2.032, 7.847, 28.774], ["Si", 3.211, 4.814, 28.774], ["Si", 4.39, 1.782, 28.774], ["Si", -1.314, 6.546, 29.299], ["Si", -0.135, 3.513, 29.299], ["Si", 1.044, 0.481, 29.299], ["Si", 7.638, 1.299, 30.281], ["Si", 5.28, 7.364, 30.281], ["Si", 6.459, 4.332, 30.281], ["Si", 4.291, -0.002, 30.806], ["Si", 1.933, 6.063, 30.806], ["Si", 3.112, 3.031, 30.806], ["Ir", 2.983, 8.216, 31.008], ["Ir", 4.162, 5.184, 31.008], ["Ir", 5.341, 2.152, 31.008], ["Ir", -1.515, 8.213, 31.02], ["Ir", -0.336, 5.18, 31.02], ["Ir", 0.843, 2.148, 31.02], ["Ir", 1.068, 2.629, 17.324], ["Ir", 0.236, 5.412, 17.414], ["Ir", -0.874, 8.075, 17.374], ["Ir", -1.186, 3.415, 18.678], ["Ir", 3.402, 3.072, 18.857], ["Si", 0.763, 7.123, 19.044], ["Si", 2.165, 0.941, 18.517], ["Si", 5.499, 4.165, 18.56], ["Si", 1.068, 9.021, 16.313], ["Si", 3.326, 3.178, 16.509], ["Si", 2.062, 0.827, 15.728], ["Si", 0.936, 4.062, 15.474], ["Si", -0.076, 6.833, 15.479], ["Si", 4.403, 8.615, 14.861], ["Si", 6.598, 2.729, 15.126], ["Si", 5.429, 5.645, 15.176], ["Ir", -2.308, 7.683, 14.753], ["Ir", -0.187, 1.749, 14.888], ["Ir", -1.301, 4.866, 14.723], ["Ir", 2.212, 7.643, 14.752], ["Ir", 4.28, 1.772, 14.892], ["Ir", 3.227, 4.81, 14.773], ["Ir", 4.492, 6.904, 13.077], ["Ir", 6.715, 0.979, 13.152], ["Ir", 5.585, 3.904, 13.115], ["Ir", 0.014, 6.906, 13.061], ["Ir", 2.222, 0.966, 13.143], ["Ir", 1.077, 3.905, 13.082], ["Si", 2.2, 6.047, 12.838], ["Si", 4.464, 0.028, 12.953], ["Si", 3.326, 3.049, 12.891], ["Si", -1.219, 4.77, 12.354], ["Si", -2.317, 7.823, 12.382], ["Si", -0.041, 1.733, 12.392], ["Ir", 5.684, 2.287, 20.304], ["Ir", -1.013, 8.222, 20.204], ["Ir", 4.563, 5.363, 20.387], ["Ir", 1.093, 2.483, 20.218], ["Ir", 0.062, 5.286, 20.245], ["Ir", -2.105, 6.02, 18.853], ["Si", 7.895, 1.569, 17.134], ["Si", 3.486, 1.316, 20.556], ["Si", 2.304, 4.592, 20.462], ["Si", 0.483, 0.304, 20.833], ["Si", -2.279, 6.212, 21.172], ["Si", -1.148, 2.998, 20.984], ["Si", 5.432, 3.918, 21.991], ["Si", 6.665, 0.889, 22.003], ["Si", 4.322, 7.062, 22.027], ["Si", 2.205, 2.72, 22.503], ["Si", -0.158, 8.609, 22.48], ["Si", 0.926, 5.759, 22.458], ["Ir", 4.396, 1.636, 22.73], ["Ir", 2.182, 7.894, 22.809], ["Ir", 3.13, 4.976, 22.738], ["Ir", -0.111, 1.749, 22.706], ["Ir", -2.522, 8.034, 22.67], ["Ir", -1.256, 4.664, 22.68], ["Ir", 2.279, 0.957, 24.426], ["Ir", -0.089, 7.001, 24.373], ["Ir", 1.101, 4.008, 24.419], ["Ir", 6.733, 1.074, 24.451], ["Ir", 4.491, 6.951, 24.449], ["Ir", 5.558, 3.957, 24.401], ["Si", -0.04, 0.084, 24.632], ["Si", -2.307, 6.103, 24.582], ["Si", -1.143, 3.135, 24.64], ["Si", 2.133, 7.89, 25.162], ["Si", 3.279, 4.842, 25.157], ["Si", 4.431, 1.799, 25.167], ["F", 2.147, 7.677, 19.615], ["F", 8.012, 0.015, 17.53], ["F", 1.98, 9.005, 17.674], ["F", 5.447, 5.893, 16.824], ["F", 4.684, 8.832, 19.972], ["Si", 2.351, 6.121, 16.538], ["Ir", 5.661, 2.361, 17.223], ["F", 3.299, 6.527, 17.755]]}, "run_times": ["r²SCAN relaxation of a bulk crystal, in our DFT code (8 atoms): 45 s on 8 vCPUs (AMD EPYC).", "r²SCAN relaxation of the bulk crystals on their common plane lattice, in our DFT code (8 atoms): 128 s on 16 vCPUs (Intel Xeon).", "search for the stack's forms with the learned potentials PET-MAD-XS and PET-MAD, 7 runs (146 to 150 atoms): 1,661 to 5,816 s each on 16 vCPUs (AMD EPYC, Intel Xeon).", "r²SCAN relaxation of the stack, in our DFT code, 6 runs (146 to 152 atoms): 323 to 1,897 s each on 32 vCPUs (AMD EPYC, Intel Xeon).", "r²SCAN relaxation of the stack, in our DFT code, 7 runs (148 to 152 atoms): 28 to 92 s each on one H100.", "r²SCAN single point of a strained bulk crystal, in our DFT code (8 atoms): 894 s on 16 vCPUs (Intel Xeon).", "r²SCAN single point, in our DFT code, 3 runs (150 atoms): 191 to 204 s each on one H100.", "search for the weakest cut with the learned potentials PET-MAD-XS and PET-MAD, 2 runs (150 atoms): 951 to 1,298 s each on 16 vCPUs (AMD EPYC).", "r²SCAN relaxation of one of the parted halves, in our DFT code, 12 runs (62 to 88 atoms): 186 to 885 s each on 16 vCPUs (AMD EPYC, Intel Xeon).", "r²SCAN single point, in our DFT code, 2 runs (72 to 78 atoms): 4,434 to 7,670 s each on 16 vCPUs (Intel Xeon).", "PBEsol relaxation of a bulk crystal, in our DFT code (8 atoms): 86 s on 16 vCPUs (Intel Xeon).", "PBEsol single point, in our DFT code, 2 runs (72 to 78 atoms): 414 to 463 s each on 16 vCPUs (AMD EPYC).", "RPBE relaxation of a bulk crystal, in our DFT code (8 atoms): 26 s on 16 vCPUs (AMD EPYC).", "RPBE single point, in our DFT code, 2 runs (72 to 78 atoms): 921 to 1,282 s each on 16 vCPUs (AMD EPYC).", "PBEsol single point, in our DFT code (150 atoms): 46 s on one H100.", "RPBE single point, in our DFT code (150 atoms): 69 s on one H100.", "r²SCAN transmission in our DFT code, 4 runs (258 atoms): 163 to 606 s each on one H100.", "PBEsol transmission in our DFT code, 2 runs (258 atoms): 154 to 443 s each on one H100.", "LAK transmission in our DFT code, 2 runs (258 atoms): 165 to 534 s each on one H100.", "PBEsol+SOC transmission in our DFT code, 2 runs (258 atoms): 1,211 to 7,131 s each on one H100."]}